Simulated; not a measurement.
{"material": "amorphous Ta₇₄Nb₆Te₂₀ oxide", "family": "optical oxide films and glasses", "design": {"base": "Ta", "second": "Nb", "second_percent": 6, "third": "Te", "third_percent": 20, "fourth": null, "fourth_percent": 0}, "nominal_atomic_percent": {"Nb": 1.76, "O": 70.59, "Ta": 21.76, "Te": 5.88}, "method": "The learned potential PET-MAD-S 1.6 cooled 6 melts of about 102 atoms (starting temperature 3700 to 4400 K) at 81 to 97 K/ps, with its pressure corrected to DFT's, to 45% of their starting temperature, and then to 300 K in a few ps. r²SCAN+rVV10 then relaxed each glass's atoms and volume at 0 K. Springs kept the hot anions from pairing. So fast a quench leaves more disorder than a real glass has, and the composition may really crystallise or unmix. VASP then calculated the cells in r²SCAN+rVV10 at one k-point, without spin. A cell counts as relaxed if no force is over 0.15 eV/Å. A learned potential proposes how the ions follow a strain or a field, and directions in which it slides are pinned. That can leave one cell's modulus a fifth too high. The moduli are Voigt's averages, an upper bound. Neighbours are counted within 1.32 times the cation's usual distance to its three nearest anions, and their means are over the cations. The mean bond length averages each kind of bond's median. The formation energy is from the elements' crystals and molecules, whose runs had their own cutoff and k-meshes, with no correction. The electrons' responses are plain r²SCAN's. The spectrum is of independent electrons on a finer mesh, with the empty bands raised by HSE06's shift. Tauc's line is fitted where α is 30,000 to 200,000 per cm, and no gap is given where it ends well below the cells' lowest transitions. The index is at 633 nm, from ε∞ in a finite field, with that spectrum's dispersion.", "check_against_measurements": {"summary": "Against measurements on dense films and bulk glasses of oxides and oxynitrides, this method's mean error, and its root-mean-square error in a change, were: density 1% low and 5% (45 cases); Young's modulus 18% low and 21% (29 cases); index 1% high and 3% (34 cases); dielectric constant κ 3% low and 37% (76 cases); Tauc gap 13% low and 23% (31 cases, and 1 with no value). Over amorphous materials of all sorts, they were 1% high and 2% for 50 bond lengths, and 1% high and 13% for 53 coordination numbers. No formation energy or thermal conductivity was compared.", "properties": {"density": {"bar": "met", "least_change_taken_as_resolved": "12%"}, "Young's modulus": {"bar": "missed, with an error in a change of 21% (23% among films), against a bar of 11% and 64% for predicting no change", "least_change_taken_as_resolved": "26%"}, "refractive index": {"bar": "missed, with an error in a change of 4.1% among films, against a bar of 3.5% and 19% for predicting no change", "least_change_taken_as_resolved": "7%"}, "dielectric constant κ": {"bar": "missed, with an error in a change of 37% (45% among films), against a bar of 15% and 90% for predicting no change", "least_change_taken_as_resolved": "57%"}, "Tauc gap": {"bar": "missed, with an error in a change of 23%, against a bar of 9% and 39% for predicting no change", "least_change_taken_as_resolved": "26%"}, "mean bond length": {"bar": "missed, with an error in a change of 2.7% among films, against a bar of 2% and 22% for predicting no change", "least_change_taken_as_resolved": "4%"}, "mean coordination number": {"bar": "missed, with an error in a change of 13% (15% among films), against a bar of 10% and 69% for predicting no change", "least_change_taken_as_resolved": "17%"}}}, "density_g_per_cm3": {"mean": 6.99, "standard_error": 0.101, "cells": 6}, "youngs_modulus_gpa": {"mean": 83.685, "standard_error": 4.195, "cells": 6}, "refractive_index": {"mean": 2.124, "standard_error": 0.019, "cells": 4}, "static_dielectric_constant": {"mean": 20.62, "standard_error": 1.808, "cells": 4}, "tauc_gap_ev": {"mean": 4.179, "standard_error": 0.056, "cells": 4}, "mean_coordination": {"mean": 5.344, "standard_error": 0.04, "cells": 6}, "mean_bond_length_angstrom": {"mean": 1.956, "standard_error": 0.003, "cells": 6}, "formation_energy_ev_per_atom": {"mean": -2.673, "standard_error": 0.008, "cells": 6}, "reuss_lower_bound_on_youngs_modulus_gpa": 75.814, "neighbours": {"Nb": {"O": {"number": 5.182, "median_distance_angstrom": 1.929}}, "O": {"Nb": {"number": 0.132, "median_distance_angstrom": 1.929}, "Ta": {"number": 1.78, "median_distance_angstrom": 1.965}, "Te": {"number": 0.315, "median_distance_angstrom": 1.92}}, "Ta": {"O": {"number": 5.782, "median_distance_angstrom": 1.965}}, "Te": {"O": {"number": 3.778, "median_distance_angstrom": 1.92}}}, "spectrum": {"note": "Near and below the gap it includes the defect states that so fast a quench leaves.", "photon_energy_ev": [3.2, 3.7, 4.2, 4.7, 5.2, 5.7, 6.2, 6.7, 7.2], "epsilon_2": [0.0, 0.0, 0.091, 0.526, 1.907, 3.848, 5.581, 5.847, 5.546]}, "notes_on_the_results": {"remarks": ["HSE06's highest filled and lowest empty levels at Γ, which may be a defect's, lie 3.96, 3.96, 4.29, 4.28 eV apart in the cells. It puts the six levels on each side of the gap 0.99 eV further apart, on average, than r²SCAN does.", "Tauc's line is fitted to the cells' mean r²SCAN spectrum of independent electrons, raised by that much, where α is 30,000 to 200,000 cm⁻¹. α first reaches 10,000 cm⁻¹ at 4.30 eV and 100,000 cm⁻¹ at 5.00 eV.", "The cells' own indices are 2.134, 2.081, 2.170, 2.111, and those cells' mean density is 6.889 g/cm³."]}, "run_times": ["melt and quench on the learned potential PET-MAD-S 1.6 (with VASP's single points, to correct its pressure), 6 runs (102 atoms): 5,179 to 10,619 s each on 4 vCPUs (AMD EPYC, Intel Xeon).", "r²SCAN+rVV10 relaxation in VASP, 6 runs (102 atoms): 690 to 2,232 s each on 16 vCPUs (AMD EPYC, Intel Xeon).", "r²SCAN response to a field in VASP, 4 runs (102 atoms): 3,250 to 4,739 s each on 16 vCPUs (AMD EPYC).", "r²SCAN+rVV10 force constants in VASP, 4 runs (102 atoms): 599 to 800 s each on 16 vCPUs (AMD EPYC, Intel Xeon).", "r²SCAN+rVV10 elastic constants in VASP, 6 runs (102 atoms): 840 to 1,934 s each on 16 vCPUs (AMD EPYC, Intel Xeon).", "HSE06 levels in VASP, 4 runs (102 atoms): 297 to 362 s each on 16 vCPUs (AMD EPYC, Intel Xeon).", "r²SCAN optical spectrum in VASP, 4 runs (102 atoms): 599 to 1,015 s each on 16 vCPUs (AMD EPYC, Intel Xeon).", "r²SCAN response to a field in VASP (again, by damped steps, as the Born charges had missed their sum rule) (102 atoms): 4,655 s on 16 vCPUs (AMD EPYC)."]}